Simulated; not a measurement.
{"subject": "Diffusion of one Ru adatom on two layers of pseudomorphic Ru on Ir(111)", "series": ["Adatoms on two layers of pseudomorphic Ru on Ir(111), in which the adatom changes", "Ru adatoms on Ir(111), with a pseudomorphic cap beneath them, in which the cap changes"], "substrate": "The cell has Ir₄₈Ru₃₂ and one adatom, in 10.84 × 10.84 Å at 60°, and is 24.4 Å high. It was cut from the fcc crystal (a = 3.834 Å in r²SCAN+rVV10), with close-packed rows along x, and its lowest 32 atoms are held. The added element's arrangement is a chosen model, begun on the sites that continue the metal's own stacking, and wasn't compared with others, such as mixed, clustered or misfitted ones. The clean slab was relaxed in each semilocal method, also from one random shake, which found nothing lower by over 0.02 eV. No other reconstruction was tried, whatever the real face does.", "method": {"r²SCAN+rVV10": "Plane-wave PAW in the DFT code, with a cutoff of 570 eV (the middle of a smooth one), 3 × 3 k-points centred on Γ, Gaussian smearing of 0.15 eV extrapolated to zero, and a dipole correction. Spin is collinear, with a free moment. Each site and saddle is converged to 0.03 eV/Å on DFT's own forces, and each saddle's DFT curvature along its path is negative or nearly zero, unless a doubt says otherwise. Forces had an SCF tolerance of 1e-6 eV an atom, which is looser than the default. Each energy had the default, and the program's search for lower electronic states.", "PBEsol": "Converged in the same way at its own lattice constant (-0.1%), with a cutoff of 420 eV. Its points began at r²SCAN+rVV10's, and it had no search of its own for other sites or paths.", "RPBE": "Converged in the same way at its own lattice constant (+1.4%), with a cutoff of 420 eV. Its points began at r²SCAN+rVV10's, and it had no search of its own for other sites or paths.", "search": "The learned potential PET-MAD-S v1.6.0, corrected to this case's 15 r²SCAN+rVV10 points, proposed the structures. From 6 unlike places it found 2 sites and traced 2 paths between sites, and 1 exchange with one surface atom, of which DFT followed the lowest if it came within about 0.6 eV of the hops. Every energy here is DFT's, but which sites a saddle joins, and the stability of each point in other directions, rest on that corrected potential. An exchange that DFT didn't follow can still end far below the adatom's lowest site.", "left_out": "The energies have no zero-point or thermal part, and no spin–orbit coupling. The cell is neutral, and the surface has no defects but those named."}, "known_errors": ["No measurement on a strained, capped, alloyed or partly covered metal was compared. Against 87 measured barriers on flat faces, mostly of metals, r²SCAN+rVV10's median error is 26% (0.08 eV), more often too high than too low, which misses our mark of 20%. Between cases that share an adatom or a substrate and differ by over 0.1 eV, it has the right order in 169 of 186 pairs, with a mean error of 47% of the mean difference. The measurements have errors too, and those of different laboratories sometimes differ severalfold. On the 67 that all three have, the median errors are 25% in r²SCAN+rVV10, 26% in PBEsol and 19% in RPBE.", "Against 26 measured adsorption energies of metal atoms, nearly all on metals, r²SCAN+rVV10's median error is 26% (0.53 eV; always guessing the measured median gives 15%), and it binds too strongly in 21. That misses our mark of 10%.", "A harder search from other starts, begun on another potential, was made for 24 random cases of this sort. It changed none of 31 barriers by over 0.03 eV, and 2 more had a value in only one of the searches. Rearranged structures are only met by chance, and it met one over 0.1 eV below the usual search's lowest in 1 of those cases. In one its lowest site was 1.6 eV (20%) higher.", "In 15 random cases on flat metals, two more layers with a finer k-mesh and more vacuum changed barriers by a mean of 0.01 eV (2% of their mean size) and at most 0.03 eV, and adsorption energies by a mean of 0.04 eV (1% or less of their mean size) and at most 0.14 eV. In 1 case the larger cell gave no barrier. In one more the two cells' lowest sites were unlike structures, 2.8 eV apart.", "In 11 random cases on flat metals, a wider cell changed barriers by a mean of 0.01 eV (3% of their mean size) and at most 0.07 eV, and adsorption energies by a mean of 0.04 eV (1% of their mean size) and at most 0.11 eV. In one more the two cells' lowest sites were unlike structures, 1.1 eV apart."], "meanings": "An adsorption energy is from the clean slab and the free atom, and is negative where the atom binds. A barrier for hopping is the highest saddle on the lowest route that was found from the adatom's lowest site to a copy of it, less that site's energy. A structure counts as rearranged, and not as a site, if an atom of the slab has left its place, or if the adatom lies over 2 Å below where it would touch the slab from above (by covalent radii).", "energies_eV": {"barrier for hopping, in the easiest direction": {"r²SCAN+rVV10": 0.599, "PBEsol": 0.641, "RPBE": 0.589}, "adsorption energy": {"r²SCAN+rVV10": -5.458, "PBEsol": -6.468, "RPBE": -4.971}}, "agreement_between_methods": ["The barrier for hopping spans 0.052 eV among these 3 methods, or 9% of their mean size.", "The adsorption energy spans 1.497 eV among these 3 methods, or 27% of their mean size.", "They agree on the sign of each energy that more than one of them gives."], "rates_per_second": {"about": "At 25, 100, 250 and 400 °C, for crossing one copy of that saddle from the site that its barrier counts from, by transition-state theory with no tunnelling or recrossing. Every method takes r²SCAN+rVV10's prefactors, which treat the adatom alone, on a held slab, as a quantum harmonic oscillator. The prefactors haven't been checked against measurements, and an error of 0.1 eV in a barrier changes a rate 49-fold at 25 °C and 5.6-fold at 400 °C.", "hopping, in the easiest direction": {"prefactor": "4.9e12, 4.9e12, 4.8e12, 4.8e12 (from vibrations of 3.6, 3.6 and 6.5 THz at the site, and 3.6 and 4.9 THz across the saddle)", "r²SCAN+rVV10": "3.7e2, 3.9e4, 8.1e6, 1.6e8", "PBEsol": "7.2e1, 1.1e4, 3.2e6, 7.6e7", "RPBE": "5.4e2, 5.4e4, 1.0e7, 1.9e8", "fastest_over_slowest": "7.6, 5, 3.2, 2.5"}}, "routes_in_r²SCAN+rVV10": {"barrier for hopping, in the easiest direction": "Routes of this height span the whole plane. On the corrected potential one of them has 2 moves, of 1.6 and 1.6 Å, and advances by (1.4, -2.3) Å."}, "sites_and_saddles_in_r²SCAN+rVV10": {"lowest site": {"place": "an hcp hollow (above an atom of the second layer)", "nearest_neighbours_A": "3 Ru at 2.37", "height_over_the_clean_slab's_outermost_atom_A": 1.66, "most_displaced_atom_of_the_slab": "Ru, by 0.18 Å", "adatom's_Bader_charge_e": -0.08, "adatom's_Hirshfeld_moment_muB": 0.0, "change_in_the_work_function_eV": -0.36, "atoms_around_the_adatom_A": "Ru 0.00 0.00 0.00; Ru 0.00 -1.73 -1.61; Ru -1.50 0.87 -1.61; Ru 1.50 0.87 -1.61; Ru 2.73 -1.58 -1.66; Ru 0.00 3.15 -1.66; Ru -2.73 -1.58 -1.66; Ru 0.00 0.00 -3.74"}, "saddle of the hop": {"energy_over_the_lowest_site_eV": 0.599, "place": "0.3 Å from an fcc hollow (above no atom of the second layer)", "nearest_neighbours_A": "2 Ru at 2.34, 1 Ru at 2.59", "height_over_the_clean_slab's_outermost_atom_A": 1.78, "most_displaced_atom_of_the_slab": "Ru, by 0.19 Å", "adatom's_Bader_charge_e": -0.03, "adatom's_Hirshfeld_moment_muB": 1.46, "cell's_moment_muB": 0.65, "change_in_the_work_function_eV": -0.34, "adatom's_rough_share_of_the_motion_along_the_path": 0.81, "atoms_around_the_adatom_A": "Ru 0.00 0.00 0.00; Ru 1.15 -1.11 -1.71; Ru -0.38 1.55 -1.71; Ru -1.71 -0.98 -1.68; Ru 2.45 1.41 -1.75; Ru -0.29 -3.32 -1.77; Ru -3.02 1.41 -1.77; Ru 1.07 0.62 -3.84"}, "other site 1": {"energy_over_the_lowest_site_eV": 0.505, "place": "an fcc hollow (above no atom of the second layer)", "nearest_neighbours_A": "3 Ru at 2.33", "height_over_the_clean_slab's_outermost_atom_A": 1.6, "most_displaced_atom_of_the_slab": "Ru, by 0.24 Å", "adatom's_Bader_charge_e": -0.06, "adatom's_Hirshfeld_moment_muB": 0.0, "change_in_the_work_function_eV": -0.23, "atoms_around_the_adatom_A": "Ru 0.00 0.00 0.00; Ru 1.54 -0.89 -1.50; Ru -1.54 -0.89 -1.50; Ru 0.00 1.78 -1.50; Ru -2.74 1.58 -1.59; Ru 0.00 -3.16 -1.59; Ru 2.74 1.58 -1.59; Ru 0.00 -1.55 -3.63; Ru 1.34 0.78 -3.63; Ru -1.34 0.78 -3.63"}}, "clean_surface": {"work_function_eV": {"r²SCAN+rVV10": 4.96, "PBEsol": 4.99, "RPBE": 4.68}, "top_layer's_d_band_centre_from_the_Fermi_level_eV": {"r²SCAN+rVV10": {"Ru": -1.55}}}, "free_atom": {"moment_muB": {"r²SCAN+rVV10": 4.0, "PBEsol": 4.0, "RPBE": 4.0}}, "run_times": ["r²SCAN+rVV10 relaxation of a bulk metal in the DFT code (1 atoms): 12 s on 8 vCPUs (AMD EPYC).", "r²SCAN+rVV10 relaxation of a clean slab (80 atoms): 1,291 s on 16 vCPUs (AMD EPYC).", "search for sites and paths on the learned potential PET-MAD-S v1.6.0 (81 atoms): 183 s on 8 vCPUs (AMD EPYC).", "r²SCAN+rVV10 single points that steer the search in the DFT code, 2 runs (81 atoms): 719 to 935 s each on 16 vCPUs (AMD EPYC 9755).", "search for sites and paths on the learned potential PET-MAD-S v1.6.0, corrected to the DFT points so far, 2 runs (81 atoms): 182 to 188 s each on 8 vCPUs (AMD EPYC).", "r²SCAN+rVV10 points that settle a minimum, and its search for lower states, in the DFT code, 2 runs (81 atoms): 5,501 to 5,863 s each on 16 vCPUs (Intel Xeon).", "r²SCAN+rVV10 points that settle a saddle, and its search for lower states, in the DFT code (81 atoms): 2,822 s on 16 vCPUs (AMD EPYC 9755).", "r²SCAN+rVV10 single point of a clean slab, with the search for lower states, in the DFT code (80 atoms): 4,063 s on 16 vCPUs (Intel Xeon).", "r²SCAN+rVV10 states of a free atom in the DFT code (1 atoms): 60 s on 8 vCPUs (AMD EPYC).", "r²SCAN+rVV10 single points for the adatom's vibrations in the DFT code, 2 runs (81 atoms): 337 to 918 s each on 16 vCPUs (AMD EPYC).", "PBEsol relaxation of a bulk metal in the DFT code (1 atoms): 8 s on 8 vCPUs (AMD EPYC).", "PBEsol relaxation of a clean slab, 2 runs (80 atoms): 29 to 269 s each on 16 vCPUs (AMD EPYC).", "PBEsol single point of a clean slab, with the search for lower states, in the DFT code (80 atoms): 365 s on 16 vCPUs (Intel Xeon).", "PBEsol states of a free atom in the DFT code (1 atoms): 14 s on 8 vCPUs (AMD EPYC).", "PBEsol points that settle a minimum, and its search for lower states, in the DFT code (81 atoms): 452 s on 16 vCPUs (AMD EPYC).", "PBEsol points that settle a saddle, and its search for lower states, in the DFT code (81 atoms): 1,763 s on 16 vCPUs (Intel Xeon).", "RPBE relaxation of a bulk metal in the DFT code (1 atoms): 9 s on 8 vCPUs (AMD EPYC).", "RPBE relaxation of a clean slab, 2 runs (80 atoms): 22 to 289 s each on 16 vCPUs (AMD EPYC).", "RPBE single point of a clean slab, with the search for lower states, in the DFT code (80 atoms): 307 s on 16 vCPUs (AMD EPYC).", "RPBE states of a free atom in the DFT code (1 atoms): 16 s on 8 vCPUs (AMD EPYC).", "RPBE points that settle a minimum, and its search for lower states, in the DFT code (81 atoms): 654 s on 16 vCPUs (Intel Xeon 6975P-C).", "RPBE points that settle a saddle, and its search for lower states, in the DFT code (81 atoms): 2,012 s on 16 vCPUs (Intel Xeon)."]}